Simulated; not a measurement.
{"formula": "SrNi2Si2", "space_group": "Cmcm", "property": "plasma frequency and Fermi velocity", "method": {"name": "r²SCAN", "program": "The DFT code and BoltzTraP2 26.3.1", "known_error": "In our tests on 28 metals, its plasma frequencies missed the measured ones by 13% in the median and were mostly too high, most of all in the magnets Fe and FeSn, at 1.7 and 2.6 times the measured."}, "notes": ["BoltzTraP2 interpolated the bands from 3888 irreducible k-points. The sums over the Fermi surface are at 300 K, without spin–orbit coupling. The plasma frequency is Drude's, unscreened. All electrons are taken to have one mean free path λ, which isn't calculated. Correlations that make electrons heavier are left out."], "values": {"plasma_frequency_eV": 3.8, "rms_fermi_velocity_1e5_m_per_s": 5.32, "resistivity_times_mean_free_path_1e-16_ohm_m2": 18.7, "lowest_plasma_frequency_eV": 3.59, "highest_plasma_frequency_eV": 3.98, "resistivity_times_mean_free_path_along_best_axis_1e-16_ohm_m2": 17.5, "resistivity_times_mean_free_path_along_worst_axis_1e-16_ohm_m2": 19.5}, "structure": {"cell": {"a": 6.401, "b": 5.305, "c": 10.607}, "sites": [["Sr", "4c", 0, 0.2061, 0.25], ["Ni", "8e", 0.2052, 0, 0], ["Si", "8f", 0, 0.31, 0.573]], "relaxed_in": "r²SCAN", "starting_structure": "a calculated one from the Open Quantum Materials Database"}, "ground_state": {"method": "r²SCAN", "program": "dft", "energy_above_hull_meV_per_atom": 0, "magnetic_order": "none"}, "notes_on_the_results": {"notes": ["The plasma frequency is 3.98 eV along c, 3.82 along b and 3.59 along a, with a root mean square of 3.80. On their own k-mesh, these sums have 0.35 states per eV and atom at the Fermi level.", "The resistivity times λ is 17.5 × 10⁻¹⁶ Ω m² along b, 19.3 along c and 19.5 along a, with a harmonic mean of 18.7."]}, "run_times": {"this_property": ["r²SCAN single point with band energies, 12 runs (10 atoms, 256 k-points): from 15 s (bands at 219 k-points) to 32 s (bands at 1,296 k-points) on 16 vCPUs (AMD EPYC), summing to 4.2 min.", "BoltzTraP2, band interpolation and Boltzmann transport, 4 runs (10 atoms, 6 bands): from 5 s (86 irreducible k-points) to 13 s (1,460 irreducible k-points) on 4 vCPUs (Intel Xeon), summing to 29 s.", "BoltzTraP2, band interpolation and Boltzmann transport (10 atoms, 6 bands, 3,888 irreducible k-points): 50 s on 32 vCPUs (AMD EPYC).", "Together these used 95 vCPU-minutes."]}}